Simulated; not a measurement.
{"formula": "Na2Mn2TiS6", "space_group": "C2/m", "property": "magnetic ground state among collinear orders", "method": {"name": "r²SCAN", "program": "dft", "known_error": "On insulators without a U in our tests, it told rightly whether a magnet has a net moment or is an antiferromagnet in 124 of 135, missed measured ordered moments by 0.4 μB on average, and gave an order to 9 of 22 that really have none. Its competing phases and elements may have used any of our builds. Put on one zero, their energies agreed within 0.13 meV per atom in nine of ten, but about one magnetic run in fifty ended in another state."}, "notes": ["The moments are spins alone, and a site's is that within a sphere whose radius is about 0.4 of its atom's shortest bond.", "A label such as S2 counts that element's sites, in the structure's order."], "caution": "Some of these results are doubtful; see the notes after them.", "values": {"magnetic_order": "antiferromagnetic", "kind_of_order_is_decided_in_this_method": true, "net_moment_μB_per_formula_unit": 0.0, "site_moments_μB": {"Mn": [3.63, -3.63], "Ti": [0.06, -0.06], "S2": [0.07, -0.07, 0.02, -0.02]}, "list_of_orders": [{"order": "the ground state's order (spins opposed in all of the Mn–Mn pairs at 3.49 Å, half at 3.61 Å and all at 7.10 Å)", "energy_meV_per_magnetic_atom": -21}, {"order": "spins opposed in all of the Mn–Mn pairs at 3.49 Å, half at 3.61 Å and none at 7.10 Å", "energy_meV_per_magnetic_atom": -21}, {"order": "spins opposed in all of the Mn–Mn pairs at 3.49 Å, all at 3.61 Å and all at 7.10 Å", "energy_meV_per_magnetic_atom": -15.7}, {"order": "spins opposed in all of the Mn–Mn pairs at 3.49 Å, all at 3.61 Å and none at 7.10 Å", "energy_meV_per_magnetic_atom": -15.6}, {"order": "parallel spins", "energy_meV_per_magnetic_atom": 0}]}, "structure": {"cell": {"a": 6.378, "b": 10.301, "c": 7.093, "beta": 109.33}, "sites": [["Na", "4g", 0, 0.1697, 0], ["Mn", "4h", 0, 0.332, 0.5], ["Ti", "2c", 0, 0, 0.5], ["S", "4i", 0.2714, 0, 0.3077], ["S", "8j", 0.2169, 0.1682, 0.7082]], "relaxed_in": "r²SCAN", "starting_structure": "a calculated one from the Alexandria database"}, "ground_state": {"method": "r²SCAN", "program": "dft", "energy_above_hull_meV_per_atom": 1}, "notes_on_the_results": {"notes": ["By their coarse meshes of k-points, the list's energies can be several meV off.", "Spins are opposed in all of the Mn–Mn pairs at 3.46 Å and in half at 3.61 Å. The spins form (1 1 −1) layers 1.6 to 3.2 Å apart, two up and two down.", "This is the lowest state found from 17 collinear starts. The list's distances and energies, per Mn, are from rougher runs with fewer k-points, on the structure relaxed from parallel spins. With the two compared states relaxed and with the full k-points, this state lies 23 meV per Mn below parallel spins. The list leaves out further states, from −4.2 up.", "Without a U, the gap in r²SCAN of a compound with moments on an open d shell can be several times too narrow."]}}